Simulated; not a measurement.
{"formula": "C10H12N2O6SZn", "space_group": "C2/c", "property": "electric field gradients and quadrupole couplings", "method": {"name": "r²SCAN+rVV10", "program": "dft", "known_error": "In our tests on 74 crystals, 83 quadrupole couplings of various elements lay typically 10% from the measured ones, and within 25% four times in five, though small ones can be far off."}, "notes": ["The gradients are for atoms at rest. Vzz is the tensor's principal value of largest size. A coupling is the size of eQVzz/h, for the isotope's tabulated quadrupole moment Q (Stone, IAEA, INDC(NDS)-0833, 2021). A site's number counts its element's sites in the structure's order.", "Our tests had no ²H, and no ¹⁴N in a molecule. Where water or a CH₃, NH₃ or NH₄ group turns, a measured coupling is an average, and can be far smaller.", "The remaining notes are on the crystal's structure and ground state.", "The gap in r²SCAN+rVV10 is typically 20 to 30% too narrow, by our tests."], "caution": "Some of these results are doubtful; see the notes after them.", "values": {"sites": {"N": {"Vzz_1e21_V_per_m2": -7.16, "asymmetry": 0.11, "Vzz_axis": "at 59° to its shortest bond (to C)", "isotope": "14N", "quadrupole_coupling_size_MHz": 3.54, "highest_NQR_line_MHz": 2.75}, "H1": {"Vzz_1e21_V_per_m2": 2.75, "asymmetry": 0.08, "isotope": "2H", "quadrupole_coupling_size_MHz": 0.19, "highest_NQR_line_MHz": 0.147}, "H2": {"Vzz_1e21_V_per_m2": 2.92, "asymmetry": 0.12, "isotope": "2H", "quadrupole_coupling_size_MHz": 0.202, "highest_NQR_line_MHz": 0.158}, "H3": {"Vzz_1e21_V_per_m2": 3.23, "asymmetry": 0.1, "isotope": "2H", "quadrupole_coupling_size_MHz": 0.223, "highest_NQR_line_MHz": 0.173}, "H4": {"Vzz_1e21_V_per_m2": 2.81, "asymmetry": 0.05, "isotope": "2H", "quadrupole_coupling_size_MHz": 0.194, "highest_NQR_line_MHz": 0.148}, "H5": {"Vzz_1e21_V_per_m2": 2.83, "asymmetry": 0.07, "isotope": "2H", "quadrupole_coupling_size_MHz": 0.195, "highest_NQR_line_MHz": 0.15}, "H6": {"Vzz_1e21_V_per_m2": 2.88, "asymmetry": 0.04, "isotope": "2H", "quadrupole_coupling_size_MHz": 0.199, "highest_NQR_line_MHz": 0.151}, "Zn": {"Vzz_1e21_V_per_m2": 7.92, "asymmetry": 0.22, "isotope": "67Zn", "quadrupole_coupling_size_MHz": 23.4, "highest_NQR_line_MHz": 6.94}, "C1": {"Vzz_1e21_V_per_m2": 2.43, "asymmetry": 0.8}, "C2": {"Vzz_1e21_V_per_m2": 3.24, "asymmetry": 0.22}, "C3": {"Vzz_1e21_V_per_m2": 3.05, "asymmetry": 0.83}, "C4": {"Vzz_1e21_V_per_m2": 3.89, "asymmetry": 0.05}, "C5": {"Vzz_1e21_V_per_m2": 3.35, "asymmetry": 0.09}, "O1": {"Vzz_1e21_V_per_m2": 13.8, "asymmetry": 0.09, "isotope": "17O", "quadrupole_coupling_size_MHz": 8.55, "highest_NQR_line_MHz": 2.56}, "O2": {"Vzz_1e21_V_per_m2": 13.5, "asymmetry": 0.12, "isotope": "17O", "quadrupole_coupling_size_MHz": 8.37, "highest_NQR_line_MHz": 2.51}, "O3": {"Vzz_1e21_V_per_m2": -11.4, "asymmetry": 0.78, "isotope": "17O", "quadrupole_coupling_size_MHz": 7.07, "highest_NQR_line_MHz": 1.94}, "S": {"Vzz_1e21_V_per_m2": -0.93, "asymmetry": 0.65, "isotope": "33S", "quadrupole_coupling_size_MHz": 1.56, "highest_NQR_line_MHz": 0.832}}}, "structure": {"cell": {"a": 15.142, "b": 12.583, "c": 6.641, "beta": 104.01}, "sites": [["N", "8f", 0.0896, 0.1452, 0.2775], ["H", "8f", 0.069, 0.1212, 0.7697], ["H", "8f", 0.0979, 0.3963, 0.1046], ["H", "8f", 0.0896, 0.4552, 0.3042], ["H", "8f", 0.2069, 0.2322, 0.3148], ["H", "8f", 0.1922, 0.4264, 0.6557], ["H", "8f", 0.2362, 0.1071, 0.8256], ["Zn", "4e", 0, 0.2738, 0.25], ["C", "8f", 0.05, 0.0491, 0.2657], ["C", "8f", 0.1013, 0.044, 0.7824], ["C", "8f", 0.1797, 0.1522, 0.3064], ["C", "8f", 0.1948, 0.0361, 0.8126], ["C", "8f", 0.2353, 0.0636, 0.3246], ["O", "8f", 0.0266, 0.2772, 0.5922], ["O", "8f", 0.078, 0.4134, 0.8539], ["O", "8f", 0.1009, 0.3841, 0.2538], ["S", "4e", 0, 0.6554, 0.25]], "relaxed_in": "r²SCAN+rVV10", "starting_structure": "a measured one from the Crystallography Open Database"}, "ground_state": {"method": "r²SCAN+rVV10", "program": "dft", "energy_above_hull_meV_per_atom": 180, "magnetic_order": "none"}, "notes_on_the_results": {"notes": ["Among the atoms of N, Vzz lies along 2 different directions.", "By Löwdin's projections, N's p orbital along the axis of Vzz holds 1.59 electrons, and the two across it 1.19 each on average. These counts move charge from anions to cations, so they compare only between sites with like neighbours, and to about 0.03 electron. In our tests such counts followed large changes of a gradient, but not always those of about 10%.", "Where the asymmetry is near 1, Vzz's sign and axis say little."]}, "run_times": {"this_property": ["r²SCAN+rVV10 single point with electric field gradients (64 atoms, 75 k-points): 21 s on 16 vCPUs (AMD EPYC).", "r²SCAN+rVV10 single point (64 atoms, 75 k-points): 40 s on 16 vCPUs (AMD EPYC).", "Together these used 16 vCPU-minutes."]}}